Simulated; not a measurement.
{"formula": "C8H9NO3", "space_group": "P2_1", "property": "electric field gradients and quadrupole couplings", "method": {"name": "r²SCAN+rVV10", "program": "dft", "known_error": "In our tests on 74 crystals, 83 quadrupole couplings of various elements lay typically 10% from the measured ones, and within 25% four times in five, though small ones can be far off."}, "notes": ["The gradients are for atoms at rest. Vzz is the tensor's principal value of largest size. A coupling is the size of eQVzz/h, for the isotope's tabulated quadrupole moment Q (Stone, IAEA, INDC(NDS)-0833, 2021). A site's number counts its element's sites in the structure's order.", "Our tests had no ²H, and no ¹⁴N in a molecule. Where water or a CH₃, NH₃ or NH₄ group turns, a measured coupling is an average, and can be far smaller.", "The remaining notes are on the crystal's structure and ground state.", "In a crystal of molecules, the gap in r²SCAN+rVV10 was typically 35 to 45% narrower than by G₀W₀ in our tests."], "caution": "Some of these results are doubtful; see the notes after them.", "values": {"sites": {"C1": {"Vzz_1e21_V_per_m2": -3.87, "asymmetry": 0.1}, "C2": {"Vzz_1e21_V_per_m2": 3.46, "asymmetry": 0.25}, "C3": {"Vzz_1e21_V_per_m2": -1.68, "asymmetry": 0.36}, "C4": {"Vzz_1e21_V_per_m2": 3.14, "asymmetry": 0.36}, "C5": {"Vzz_1e21_V_per_m2": 3.18, "asymmetry": 0.23}, "C6": {"Vzz_1e21_V_per_m2": 3.87, "asymmetry": 0.29}, "C7": {"Vzz_1e21_V_per_m2": 3.88, "asymmetry": 0.1}, "C8": {"Vzz_1e21_V_per_m2": 2.26, "asymmetry": 0.65}, "H1": {"Vzz_1e21_V_per_m2": 2.54, "asymmetry": 0.09, "isotope": "2H", "quadrupole_coupling_size_MHz": 0.175, "highest_NQR_line_MHz": 0.135}, "H2": {"Vzz_1e21_V_per_m2": 2.6, "asymmetry": 0.05, "isotope": "2H", "quadrupole_coupling_size_MHz": 0.18, "highest_NQR_line_MHz": 0.137}, "H3": {"Vzz_1e21_V_per_m2": 2.53, "asymmetry": 0.07, "isotope": "2H", "quadrupole_coupling_size_MHz": 0.175, "highest_NQR_line_MHz": 0.134}, "H4": {"Vzz_1e21_V_per_m2": 2.8, "asymmetry": 0.09, "isotope": "2H", "quadrupole_coupling_size_MHz": 0.194, "highest_NQR_line_MHz": 0.149}, "H5": {"Vzz_1e21_V_per_m2": 3.16, "asymmetry": 0.18, "isotope": "2H", "quadrupole_coupling_size_MHz": 0.219, "highest_NQR_line_MHz": 0.174}, "H6": {"Vzz_1e21_V_per_m2": 3.17, "asymmetry": 0.16, "isotope": "2H", "quadrupole_coupling_size_MHz": 0.219, "highest_NQR_line_MHz": 0.173}, "H7": {"Vzz_1e21_V_per_m2": 2.85, "asymmetry": 0.08, "isotope": "2H", "quadrupole_coupling_size_MHz": 0.197, "highest_NQR_line_MHz": 0.152}, "H8": {"Vzz_1e21_V_per_m2": 2.83, "asymmetry": 0.03, "isotope": "2H", "quadrupole_coupling_size_MHz": 0.195, "highest_NQR_line_MHz": 0.148}, "H9": {"Vzz_1e21_V_per_m2": 3.63, "asymmetry": 0.15, "isotope": "2H", "quadrupole_coupling_size_MHz": 0.251, "highest_NQR_line_MHz": 0.198}, "O1": {"Vzz_1e21_V_per_m2": -16.5, "asymmetry": 0.93, "isotope": "17O", "quadrupole_coupling_size_MHz": 10.2, "highest_NQR_line_MHz": 2.73}, "O2": {"Vzz_1e21_V_per_m2": -15.6, "asymmetry": 0.97, "isotope": "17O", "quadrupole_coupling_size_MHz": 9.66, "highest_NQR_line_MHz": 2.57}, "O3": {"Vzz_1e21_V_per_m2": -16.2, "asymmetry": 0.96, "isotope": "17O", "quadrupole_coupling_size_MHz": 10.0, "highest_NQR_line_MHz": 2.67}, "N": {"Vzz_1e21_V_per_m2": -7.06, "asymmetry": 0.23, "Vzz_axis": "towards a neighbouring C", "isotope": "14N", "quadrupole_coupling_size_MHz": 3.49, "highest_NQR_line_MHz": 2.82}}}, "structure": {"cell": {"a": 4.731, "b": 9.934, "c": 8.197, "beta": 101.4}, "sites": [["C", "2a", 0.0079, 0, 0.056], ["C", "2a", 0.18, 0.1867, 0.6007], ["C", "2a", 0.2172, 0.4477, 0.0654], ["C", "2a", 0.2797, 0.0479, 0.5537], ["C", "2a", 0.3488, 0.9632, 0.712], ["C", "2a", 0.39, 0.2466, 0.7422], ["C", "2a", 0.4185, 0.5268, 0.1611], ["C", "2a", 0.4276, 0.6715, 0.1475], ["H", "2a", -0.0284, 0.1732, 0.6387], ["H", "2a", 0.1018, -0.0004, 0.4681], ["H", "2a", 0.1513, 0.9654, 0.764], ["H", "2a", 0.2243, 0.3393, 0.0824], ["H", "2a", 0.3002, 0.2914, 0.419], ["H", "2a", 0.231, 0.7868, 0.6307], ["H", "2a", 0.2818, 0.7191, 0.0447], ["H", "2a", 0.3907, 0.3555, 0.7535], ["H", "2a", 0.4527, 0.0633, 0.3611], ["O", "2a", 0.1223, 0.2727, 0.4605], ["O", "2a", 0.4165, 0.8283, 0.6821], ["O", "2a", 0.4743, 0.5584, 0.5192], ["N", "2a", 0.2011, 0.0407, 0.1532]], "relaxed_in": "r²SCAN+rVV10", "starting_structure": "a measured one from the Crystallography Open Database"}, "ground_state": {"method": "r²SCAN+rVV10", "program": "dft", "energy_above_hull_meV_per_atom": 275, "magnetic_order": "none"}, "notes_on_the_results": {"notes": ["By Löwdin's projections, N's p orbital along the axis of Vzz holds 1.47 electrons, and the two across it 1.14 each on average. These counts move charge from anions to cations, so they compare only between sites with like neighbours, and to about 0.03 electron. In our tests such counts followed large changes of a gradient, but not always those of about 10%.", "Where the asymmetry is near 1, Vzz's sign and axis say little.", "The remaining notes are on the crystal's structure and ground state.", "Its volume ends 6% smaller than in the measured structure from which it began. The calculation leaves out thermal and zero-point expansion."]}, "run_times": {"this_property": ["r²SCAN+rVV10 single point with electric field gradients (42 atoms, 108 k-points): 23 s on 16 vCPUs (AMD EPYC).", "r²SCAN+rVV10 single point (42 atoms, 108 k-points): 30 s on 16 vCPUs (AMD EPYC).", "Together these used 14 vCPU-minutes."]}}